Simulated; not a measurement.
{"formula": "Cs2Hg3S4", "space_group": "Ibam", "property": "relaxed structure and ground state", "method": {"name": "PBE0", "program": "dft", "in_general": "The crystal is relaxed with density functional theory in a plane-wave PAW code, using PBE0, a hybrid functional with a quarter of exact exchange, with spin. DFT starts from a learned potential's guess (PET-MAD or PET-OMat) where that lies near the starting structure, and from the starting structure too where the guess goes far. A few collinear magnetic orders are tried wherever a moment survives, and the relaxation keeps the starting symmetry unless such an order lowers it. All this is at 0 K, for perfectly ordered crystals, without zero-point energy, spin–orbit coupling, a Hubbard U or long-range dispersion forces. Here r²SCAN relaxes each crystal first and searches its magnetic orders. PBE0 then relaxes it again on a coarser k-mesh, and its energy is corrected to the usual mesh by the change that r²SCAN shows between the two. In HSE06, where we tested it, that leaves an error of about 2 meV per atom in an insulator, and up to 20 in a metal. Where both functionals give a crystal no moments and a gap of over 0.15 eV, and r²SCAN shows that the coarser mesh displaces its structure, that is corrected in the same way.", "caveats": ["Here k is in the reciprocal axes of the conventional cell. PBE0 is meant for wide gaps. In our tests, those that it put under 5 eV were 0.5 eV too wide on average, though ZnO's and AgCl's were a little too narrow."]}, "structure": {"cell": {"a": 6.385, "b": 11.765, "c": 14.616}, "sites": [["Cs", "8j", 0.2441, 0.3781, 0], ["Hg", "4a", 0, 0, 0.25], ["Hg", "8g", 0, 0.3441, 0.25], ["S", "16k", 0.2237, 0.1307, 0.1452]], "relaxed_in": "PBE0", "starting_structure": "a measured one from the Crystallography Open Database", "before_relaxation": {"space_group": "Ibam", "cell": {"a": 6.278, "b": 11.601, "c": 14.431}, "sites": [["Cs", "8j", 0.2418, 0.3788, 0], ["Hg", "4a", 0, 0, 0.25], ["Hg", "8g", 0, 0.3402, 0.25], ["S", "16k", 0.2205, 0.1316, 0.143]]}}, "values": {"volume_Å3_per_atom": 30.5, "density_g_per_cm3": 6.02, "formation_energy_eV_per_atom": -0.699, "band_gap_eV": 3.5, "least_direct_gap_eV": 3.5, "magnetic_order": "none"}, "measured": ["Measured at 293 K: a = 6.278 Å, b = 11.601 Å and c = 14.431 Å (Islam et al., Chemistry of Materials, 2014; COD 4002165). The relaxed volume is 4.5% larger. In the measured cell, the relaxed fractional coordinates put every atom within 0.05 Å of its measured place."], "notes_on_the_results": {"notes": ["Relaxed Cs₂Hg₃S₄: space group Ibam, 18 atoms in the primitive cell, 30.50 Å³ per atom, 6.02 g/cm³", "Neighbours: Cs has 8 S at 3.60 to 3.94 Å [CsS₈ cube]. Hg1 has 4 S at 2.60 Å [HgS₄ tetrahedron]. Hg2 has 4 S (2 at 2.36 and 2 at 3.27 Å, the nearest two 166° apart) [HgS₄, with angles of 80, 94, 97 and 166°]. S has 3 Hg (1 at 2.36, 1 at 2.60 and 1 at 3.27 Å, the nearest two 96° apart) and 4 Cs at 3.60 to 3.94 Å. The shortest Hg–Hg distance is 3.67 Å and Cs–Hg 3.99 Å.", "Formation energy: −0.699 eV per atom, from bcc Cs (space group Im-3m), bcc Hg (space group Im-3m; PBE0 puts this form 18 meV per atom lower than α-Hg) and orthorhombic S₈ (space group Fddd).", "Magnetism: no moments.", "r²SCAN had relaxed the crystal to 30.12 Å³ per atom.", "Band gap (PBE0): 3.50 eV, direct, at Γ. The valence bands are as high at a point near k = (0.2, 0, 0), to within 0.01 eV. On this structure r²SCAN's gap is 2.23 eV, and its least direct gap is 2.24 eV. Here k is in the reciprocal axes of the conventional cell. PBE0 is meant for wide gaps. In our tests, those that it put under 5 eV were 0.5 eV too wide on average, though ZnO's and AgCl's were a little too narrow."]}, "run_times": {"this_calculation": ["r²SCAN single point, 4 runs (18 atoms): from 12 s (12 k-points) to 27 s (80 k-points) on 4 vCPUs (AMD EPYC), summing to 85 s.", "r²SCAN relaxation (18 atoms, 24 k-points, 4 steps): 5 s on 16 vCPUs (AMD EPYC).", "PBE0 relaxation (18 atoms, 12 k-points, 5 steps): 2.1 min on 16 vCPUs (AMD EPYC).", "r²SCAN single point with band energies (18 atoms, 24 k-points, bands at 59 k-points): 25 s on 16 vCPUs (Intel Xeon).", "r²SCAN single point with band energies (18 atoms, 24 k-points, bands at 11 k-points): 19 s on 4 vCPUs (AMD EPYC).", "PBE0 single point with band energies (18 atoms, 24 k-points, bands at 1 k-point): 37 s on 32 vCPUs (AMD EPYC).", "Together these used 68 vCPU-minutes."]}}